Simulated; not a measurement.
{"formula": "HfS2", "space_group": "P-3m1", "property": "barrier to an ion's migration", "of": {"ion": "S", "charge": -2, "mechanism": "vacancy", "path": "the easiest"}, "method": {"name": "r²SCAN+rVV10 in a supercell, on paths from nudged elastic bands in the learned potential PET-MAD", "program": "The DFT code, with UPET 0.3.1 and ASE 3.30 for the paths", "known_error": "For doubly charged ions in crystals without moments we have compared only four barriers with measurements, which plain r²SCAN missed by 0.1 to 0.3 eV, three of them too low."}, "notes": ["The barrier is the least energy, above the lowest form of one isolated vacancy, at which the hops that were found join into an endless path. The energy to make the vacancy, its binding to other defects, and zero-point motion are left out.", "The supercell has 54 atoms and repeats every 10.9 Å, with the crystal's lattice held. The vacancy is made by removing S²⁻, against a uniform background charge, so no polaron goes with it.", "The potential's own values come from structures that the learned potential PET-MAD relaxed and DFT didn't. The potential was trained on r²SCAN, and has no notion of charge.", "The limiting hop is that of DFT's path, and needn't be the one that sets the potential's own barrier.", "Fixed settings of the search for hops, unless a run says otherwise: BFGS relaxes the defect's forms to 0.015 eV/Å or for 150 steps, whichever comes first. A band starts with 5 to 9 images between its ends, and has springs of 1 eV/Å² and the improved tangent. FIRE moves it to 0.3 eV/Å or for 25 steps, and then, with its top image climbing and looser limits for the others, to 0.04 eV/Å or for 80 steps. A band that passes a resting place is split there. A top image that hasn't settled is then moved on its own, by BFGS. A hop is given up if its ends relax to other places, if over 0.12 eV/Å is left on its top image, or if an atom jumps over 2.2 Å between images. In a larger cell BFGS relaxes each form and saddle to 0.01 eV/Å or for 110 steps, with a saddle kept from moving along its band. Any band still running 120 minutes into the search is stopped, and so is any relaxation at 180 minutes.", "Fixed settings of DFT's correction of a hop: it takes up to 10 quasi-Newton steps, which start from the potential's force constants and move no atom over 0.2 Å. They end once the next is predicted to change the energy by under 0.02 eV, or 0.06 after the last that is allowed, and that change is added. A saddle whose first forces reach 0.15 eV/Å (rms) is also tested by a step off it.", "The values leave out spin–orbit coupling.", "The remaining notes are on the crystal's structure and ground state.", "The gap in r²SCAN+rVV10 is typically 20 to 30% too narrow, by our tests."], "caution": "Some of these results are doubtful; see the notes after them.", "values": {"barrier_eV": 1.74, "path_crosses_the_crystal": "in the ab plane", "hops_calculated_in_DFT": [{"between": "two S sites", "length_Å": 3.63, "direction": "along a", "saddle_above_the_lowest_form_eV": 1.74}, {"between": "two S sites", "length_Å": 3.56, "saddle_above_the_lowest_form_eV": 1.87}], "neighbours_of_the_moving_ion": {"at_the_limiting_saddle": "3 Hf at 2.44 to 2.79 Å and 4 S at 3.03 to 3.32 Å", "nearest_other_atom_there": "Hf at 4.25 Å", "nearest_Hf_there_had_they_not_moved": "1.93 to 2.95 Å", "nearest_Hf_when_it_is_on_its_lattice_site": "3 at 2.54 Å"}, "by_the_learned_potential_alone": {"barrier_without_size_correction_eV": 1.57, "energies_along_the_limiting_hop_without_size_correction_eV": [0.0, 0.3, 1.19, 1.7, 1.76, 1.68, 1.17, 0.28, 0.0], "limiting_hop_bows_by_Å": 0.4}}, "structure": {"cell": {"a": 3.63, "c": 5.879}, "sites": [["Hf", "1a", 0, 0, 0], ["S", "2d", "1/3", "2/3", 0.2446]], "relaxed_in": "r²SCAN+rVV10", "starting_structure": "a calculated one from the Materials Project"}, "ground_state": {"method": "r²SCAN+rVV10", "program": "dft", "energy_above_hull_meV_per_atom": 0, "magnetic_order": "none"}, "notes_on_the_results": {"notes": ["The barrier isn't corrected for the strain between the defect and its periodic copies, which is often worth 0.1 eV. The potential's correction, from a cell of 324 atoms (18.9 Å), wasn't applied, since its energies, on structures that it relaxed and DFT didn't, shift there against each other by up to 0.25 eV, which for an anion's vacancy may come from a change of its charge in the potential, and not from strain. By a sum over point charges, the charge's interaction with its copies makes the barrier too high by about 0.9 eV divided by the static permittivity, which wasn't calculated.", "On the potential's vacancy and saddle, r²SCAN+rVV10 found forces of 0.12 eV/Å (rms). Relaxing them in r²SCAN+rVV10 moved atoms by up to 0.13 Å. That took 1 step for the vacancy and 1 step for the saddle.", "Joining hops into one network in all three directions takes 2.28 eV with a size correction, by a calculation that rests partly on structures which only the potential relaxed.", "To the potential this lattice is squeezed, with a mean pressure of 1.3 GPa, which can shift its own values.", "In the supercell the potential has 1.57 eV for the saddle that limits its own easiest path, and on the same structures, with no atom moved, a second potential, PET-OMat, has 1.57 eV.", "The search follows a limited number of forms and hops, and can miss a lower path. Of 5 candidate hops, 4 were followed to a saddle.", "The remaining notes are on the crystal's structure and ground state.", "Only estimates put some other structures of this formula higher, so one may still be lower. They rest on stored DFT results in the DFT code's r²SCAN, shifted by a fit to the scale of the DFT code's r²SCAN+rVV10. Only the shift depends on structures that a learned potential relaxed."]}, "run_times": {"this_property": ["The learned potential PET-MAD, relaxations and nudged elastic bands for a vacancy's hops (53 atoms, at least 4 paths, minima and saddles relaxed again with 323 atoms): 4.1 min on 16 vCPUs (AMD EPYC).", "The learned potential PET-MAD, finite-difference Hessian to precondition DFT's steps, 3 runs (53 atoms): 33 to 44 s each on 4 vCPUs (AMD EPYC), summing to 1.9 min.", "r²SCAN+rVV10 single point, 7 runs (53 atoms, 1 k-point, charged cell): 2.2 to 2.5 min each on 4 vCPUs (AMD EPYC), summing to 16 min.", "Together these used 2.3 vCPU-hours."]}}